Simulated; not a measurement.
{"formula": "Ba2TiSi2O8", "space_group": "P4bm", "property": "quasiparticle band gap", "method": {"name": "G₀W₀ from r²SCAN with the DFT code's correction for the incomplete basis, without phonons or spin–orbit coupling, but for the values that name the coupling", "program": "The DFT code, with the basis correction from", "known_error": "In our tests on 28 compounds of Ti, V or Cr, G₀W₀ from r²SCAN with the basis correction and the self-energy's diagonal alone missed 9 measured band gaps by 0.3 eV on average (by 6% in the median) and by 0.9 at worst, and was too wide in 7 and too narrow in 2. It lay from 0.27 eV below to 2.61 eV above the 19 measured optical gaps, which excitons can lower, and differed from them by 32% in the median. Spin–orbit coupling was included in 24 of those tests."}, "notes": ["For the gap with spin–orbit coupling, each band edge is moved as the coupling moves it in r²SCAN.", "Excitons absorb light below this gap: by some tens of meV in a covalent semiconductor, by up to several tenths of an eV in an oxide, and by 1 to 4 eV where molecular ions or separate groups, such as NO₂⁻ or VO₄³⁻, hold them.", "Coordinates of k are in the reciprocal axes of the conventional cell."], "caution": "Some of these results are doubtful; see the notes after them.", "structure": {"cell": {"a": 8.552, "c": 5.214}, "sites": [["Ba", "4c", 0.1731, 0.6731, 0], ["Ti", "2a", 0, 0, 0.4596], ["Si", "4c", 0.3719, 0.8719, 0.4831], ["O", "2a", 0, 0, 0.7833], ["O", "2b", 0.5, 0, 0.3673], ["O", "4c", 0.3736, 0.8736, 0.7884], ["O", "8d", 0.0772, 0.2073, 0.3518]], "relaxed_in": "r²SCAN", "starting_structure": "a measured one from the Crystallography Open Database"}, "values": {"band_gap_eV": 6.84, "gap_type": "indirect", "valence_top_at": "near k = (0.25, 0.25, 0)", "conduction_bottom_at": "Z", "least_direct_gap_eV": 6.91, "least_direct_gap_at": "near k = (0.17, 0.17, 0)", "numerical_error_eV": 0.25, "quasiparticle_weight_at_valence_top": 0.78, "quasiparticle_weight_at_conduction_bottom": 0.76, "gap_between_the_same_states_in_r²SCAN_eV": 4.4, "gap_between_the_same_states_with_bare_exchange_eV": 17.9, "band_gap_with_spin_orbit_eV": 6.84, "least_direct_gap_with_spin_orbit_eV": 6.9}, "ground_state": {"method": "r²SCAN", "program": "dft", "energy_above_hull_meV_per_atom": 0, "band_gap_eV": 4.39, "magnetic_order": "none"}, "notes_on_the_results": {"notes": ["In r²SCAN the conduction-band bottom is at Γ, where G₀W₀'s band is too near its own bottom to tell which is lower.", "On 16 k-points, with the screening and the empty bands cut off at 100 eV, G₀W₀'s gap is an unconverged 6.95 eV between the final edge states. Extrapolating the mesh, from 8 and 16 points, changes that by −0.01 eV. The DFT code's own correction for the incomplete basis, taken from two further runs on that finer mesh, one without it and one with it and with the program's own choice of bands and screening cutoff, changes it by −0.10 eV. An edge lies between the mesh's points, where the correction is interpolated. The numerical error is about ±0.25 eV, mostly from the basis. The basis's share of that error isn't measured for this crystal, but is taken as 40% of the correction, and at least 0.25 eV.", "The compact d levels of Ti converge very slowly with the basis in GW, so where they form a band edge, the gap rests on the DFT code's correction for that basis, and may be off by a few tenths of an eV. Its accuracy isn't established for Ti, where the error may be larger.", "Spin–orbit coupling changes r²SCAN's gap by under 0.02 eV.", "As is usual, this G₀W₀ takes only the self-energy's diagonal, and linearises the quasiparticle equation. The weights Z are from the runs without the basis correction.", "The DFT code gives the quasiparticle levels and their correction for the basis, and our own scripts extrapolate them in k-points and interpolate them onto a denser mesh of k-points."]}, "run_times": {"this_property": ["G₀W₀@r²SCAN quasiparticle energies with their ground state (26 atoms, 8 k-points, 954 bands, 100 eV screening cutoff): 2.3 min on 4 vCPUs (AMD EPYC).", "G₀W₀@r²SCAN quasiparticle energies with their ground state (26 atoms, 16 k-points, 954 bands, 100 eV screening cutoff): 52 s on 16 vCPUs (AMD EPYC).", "G₀W₀@r²SCAN quasiparticle energies without the basis correction, with their ground state (26 atoms, 16 k-points, 954 bands, 100 eV screening cutoff): 7.2 min on 4 vCPUs (Intel Xeon).", "G₀W₀@r²SCAN quasiparticle energies with the basis correction, with their ground state (26 atoms, 16 k-points, 582 bands, 101 eV screening cutoff): 5.5 min on 4 vCPUs (Intel Xeon).", "r²SCAN+SOC single point with band energies (26 atoms, 24 k-points, with a search for the band edges over many further k-points): 27 s on 16 vCPUs (AMD EPYC).", "r²SCAN single point with band energies (26 atoms, 24 k-points, bands at 1 k-point): 12 s on 4 vCPUs (AMD EPYC).", "Together these used 82 vCPU-minutes."]}}